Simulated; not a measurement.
{"formula": "Hf3Pd2Zn3", "space_group": "P-62m", "property": "electric field gradients and quadrupole couplings", "method": {"name": "r²SCAN", "program": "our DFT code", "known_error": "In our tests on 74 crystals, 83 quadrupole couplings of various elements lay typically 10% from the measured ones, and within 25% four times in five, though small ones can be far off."}, "notes": ["The gradients are for atoms at rest. Vzz is the tensor's principal value of largest size. A coupling is the size of eQVzz/h, for the isotope's tabulated quadrupole moment Q (Stone, IAEA, INDC(NDS)-0833, 2021).", "Spin–orbit coupling is left out, which can move the gradients at and beside Hf. In our tests it moved some heavy elements' by next to nothing, and Bi's in Bi₂Se₃ by over half.", "The gradient at Pd is what is left of large parts that cancel. In our repeats of gradients over 0.3 × 10²¹ V/m² that passed our other checks, our DFT code's and VASP's sizes differed by over a quarter at 3 of 36 sites of Pd and 12 of 55 of Pt."], "caution": "Some of these results are doubtful; see the notes after them.", "values": {"sites": {"Hf": {"Vzz_1e21_V_per_m2": 20.3, "asymmetry": 0.4, "isotope": "177Hf", "quadrupole_coupling_size_MHz": 1658, "highest_NQR_line_MHz": 350}, "Pd": {"Vzz_1e21_V_per_m2": 7.85, "asymmetry": 0.0, "isotope": "105Pd", "quadrupole_coupling_size_MHz": 125, "highest_NQR_line_MHz": 37.6}, "Zn": {"Vzz_1e21_V_per_m2": -4.02, "asymmetry": 0.74, "Vzz_axis": "at right angles to c", "isotope": "67Zn", "quadrupole_coupling_size_MHz": 11.9, "highest_NQR_line_MHz": 3.27}}}, "structure": {"cell": {"a": 6.902, "c": 3.452}, "sites": [["Hf", "3f", 0.4035, 0, 0], ["Pd", "2d", "1/3", "2/3", 0.5], ["Zn", "3g", 0.7734, 0, 0.5]], "relaxed_in": "r²SCAN", "starting_structure": "a calculated one from the Alexandria database"}, "ground_state": {"method": "r²SCAN", "program": "our DFT code", "energy_above_hull_meV_per_atom": 107, "magnetic_order": "none"}, "notes_on_the_results": {"notes": ["At Hf and Pd, a coarser mesh of k-points may change the gradient by up to a quarter, or by 0.04 × 10²¹ V/m² where it is small."]}, "run_times": {"this_property": ["Our DFT code, r²SCAN single point with electric field gradients (8 atoms, 3,456 k-points): 66 s on 16 vCPUs (Intel Xeon).", "Our DFT code, r²SCAN single point with electric field gradients (8 atoms, 1,458 k-points): 1.8 min on 4 vCPUs (Intel Xeon).", "Together these used 25 vCPU-minutes."]}}